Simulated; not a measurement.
{"formula": "TbVO2(SeO3)2", "space_group": "P2_1/m", "property": "effective masses", "method": {"name": "r²SCAN without spin–orbit coupling or phonons, as the bare bands' conductivity masses, averaged over each edge's carriers at 300 K", "program": "Our DFT code and BoltzTraP2 26.3.1", "known_error": "We have no test with 4f electrons in the core, and in our tests against HSE06 with spin–orbit coupling, r²SCAN's mean masses were 8% off for the electrons of 12 semiconductors and 13% off for the holes of nine, which were mostly too light."}, "notes": ["A carrier's mass is the harmonic mean over directions.", "The distance to the next band is the least at one k-point, among the states within 0.1 eV of the edge.", "Real 4f levels, which are left out, can lie within the gap, and then take the place of a band edge.", "Values are capped at 50 mₑ. A heavier mass is only rough, and the interpolation's noise can make it far too light.", "Coordinates of k are in the reciprocal axes of the conventional cell.", "The remaining notes are on the crystal's structure and ground state.", "Tb is calculated as trivalent, with its 4f electrons held in the core, so their moment and levels are left out. Its PAW file is pslibrary's, regenerated with an added f projector that was set by agreement with VASP.", "Tb's filled 4f level can really lie above the anions' bands, and narrow the gap greatly.", "The gap in r²SCAN is typically 20 to 30% too narrow, by our tests."], "structure": {"cell": {"a": 6.686, "b": 6.943, "c": 13.512, "beta": 90.96}, "sites": [["Tb", "2e", 0.0775, 0.25, 0.0658], ["Tb", "2e", 0.6314, 0.25, 0.8638], ["V", "4f", 0.3784, 0.0092, 0.6187], ["Se", "2e", 0.0378, 0.25, 0.3464], ["Se", "2e", 0.1129, 0.25, 0.84], ["Se", "2e", 0.5481, 0.25, 0.1339], ["Se", "2e", 0.7982, 0.25, 0.594], ["O", "2e", 0.3067, 0.25, 0.5773], ["O", "2e", 0.3118, 0.25, 0.9189], ["O", "2e", 0.5758, 0.25, 0.3843], ["O", "2e", 0.7114, 0.25, 0.0378], ["O", "2e", 0.7962, 0.25, 0.7177], ["O", "2e", 0.9827, 0.25, 0.2257], ["O", "4f", 0.0231, 0.577, 0.0984], ["O", "4f", 0.0962, 0.5541, 0.6116], ["O", "4f", 0.3573, 0.5552, 0.4336], ["O", "4f", 0.3787, 0.0739, 0.1031], ["O", "4f", 0.4214, 0.059, 0.7341]], "relaxed_in": "r²SCAN", "starting_structure": "a measured one from the Crystallography Open Database"}, "values": {"electron_mass_mₑ": 2.7, "electron_masses_by_direction_mₑ": {"along b": 0.92, "along a": "over 50", "along c": "over 50"}, "electron_density_of_states_mass_mₑ": 7.7, "effective_density_of_conduction_states_at_300_K_per_cm3": 5.4e+20, "conduction_bottom_at": "zone-boundary point k = (0, 0, 0.5)", "distance_to_the_next_conduction_band_eV": 0.01, "hole_mass_mₑ": 1.1, "hole_masses_by_direction_mₑ": {"along b": 0.59, "along a": 1.0, "along c": "over 50"}, "hole_density_of_states_mass_mₑ": 1.6, "effective_density_of_valence_states_at_300_K_per_cm3": 5e+19, "valence_top_at": "zone-boundary point k = (0.5, 0, −0.5)", "distance_to_the_next_valence_band_eV": 0.09}, "ground_state": {"method": "r²SCAN", "program": "our DFT code", "energy_above_hull_meV_per_atom": 0, "magnetic_order_without_4f_moments": "none"}, "notes_on_the_results": {"notes": ["The conduction band comes within 0.02 eV of its bottom at the zone-boundary point k = (0.5, 0, −0.5) too.", "Electrons, whose edge lies at the zone-boundary point k = (0, 0, 0.5): 0.92 mₑ along b, 72 along a and over 100000 along c, with a harmonic mean of 2.72. Their band comes within 0.02 eV of that edge at the zone-boundary point k = (0.5, 0, −0.5), where the gap counts as direct. Their density-of-states mass, with all bands and valleys, is 7.73 mₑ. At the edge's own wavevector, the next band lies 0.04 eV higher. Among the states within 0.1 eV of the edge, that vertical distance falls to about 0.01 eV.", "Holes, whose edge lies at the zone-boundary point k = (0.5, 0, −0.5): 0.59 mₑ along b, 1.00 along a and 74 along c, with a harmonic mean of 1.11. Their density-of-states mass, with all bands and valleys, is 1.58 mₑ. At the edge's own wavevector, the next band lies 0.13 eV lower. Among the states within 0.1 eV of the edge, that vertical distance falls to about 0.09 eV."]}, "run_times": {"this_property": ["Our DFT code, r²SCAN single point with band energies, 6 runs (48 atoms, 18 k-points): from 9 s (bands at 1 k-point) to 2.8 min (bands at 320 k-points) on 16 vCPUs (AMD EPYC), summing to 8.2 min.", "BoltzTraP2, band interpolation and Boltzmann transport (48 atoms, 7 bands, 442 irreducible k-points): 3 s on 4 vCPUs (AMD EPYC).", "Together these used 2.2 vCPU-hours."]}}